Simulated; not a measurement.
{"formula": "La5YMg4", "space_group": "P4/mmm", "property": "plasma frequency and Fermi velocity", "method": {"name": "r²SCAN", "program": "The DFT code and BoltzTraP2 26.3.1", "known_error": "In our tests on 28 metals, its plasma frequencies missed the measured ones by 13% in the median and were mostly too high, most of all in the magnets Fe and FeSn, at 1.7 and 2.6 times the measured."}, "notes": ["BoltzTraP2 interpolated the bands from 180 irreducible k-points. The sums over the Fermi surface are at 300 K, without spin–orbit coupling. The plasma frequency is Drude's, unscreened. All electrons are taken to have one mean free path λ, which isn't calculated. Correlations that make electrons heavier are left out.", "These are the figures of the magnetic order that is given, and can change much with that order."], "caution": "The crystal's structure or ground state is in some doubt; see the notes after the results.", "values": {"plasma_frequency_eV": 2.62, "rms_fermi_velocity_1e5_m_per_s": 3.16, "resistivity_times_mean_free_path_1e-16_ohm_m2": 25.1, "lowest_plasma_frequency_eV": 1.41, "highest_plasma_frequency_eV": 3.05, "resistivity_times_mean_free_path_along_best_axis_1e-16_ohm_m2": 18.6, "resistivity_times_mean_free_path_along_worst_axis_1e-16_ohm_m2": 85.2, "spin_polarisation_of_current_percent": 11}, "structure": {"cell": {"a": 3.95, "c": 20.862}, "sites": [["La", "1a", 0, 0, 0], ["La", "2g", 0, 0, 0.1927], ["La", "2g", 0, 0, 0.3856], ["Y", "1d", 0.5, 0.5, 0.5], ["Mg", "2h", 0.5, 0.5, 0.0963], ["Mg", "2h", 0.5, 0.5, 0.2897]], "relaxed_in": "r²SCAN", "starting_structure": "a calculated one from the Alexandria database"}, "ground_state": {"method": "r²SCAN", "program": "dft", "energy_above_hull_meV_per_atom": 18, "magnetic_order": "ferromagnetic", "kind_of_order_is_decided_in_this_method": false}, "notes_on_the_results": {"notes": ["The plasma frequency is 3.05 eV in the ab plane and 1.41 along c, with a root mean square of 2.62.", "The resistivity times λ is 18.6 × 10⁻¹⁶ Ω m² in the ab plane and 85.2 along c, with a harmonic mean of 25.1.", "The mean plasma frequency is 1.95 eV for the majority spin and 1.75 eV for the minority spin, which add in squares. In these sums the two spins have 0.45 and 0.41 states per eV and atom, with root-mean-square velocities of 3.26 and 3.06 × 10⁵ m/s. With one relaxation time, the current's spin polarisation is 11%, in favour of the majority spin.", "The remaining notes are on the crystal's structure and ground state.", "The magnetic order is undecided, since the lowest states are too close to rank with confidence. DFT often gives a metal weak moments that the real one lacks, so this one's may not be real."]}, "run_times": {"this_property": ["r²SCAN single point with band energies, 5 runs (10 atoms, 324 k-points, spin-polarised): from 35 s (bands at 44 k-points) to 58 s (bands at 320 k-points) on 16 vCPUs (AMD EPYC), summing to 3.8 min.", "BoltzTraP2, band interpolation and Boltzmann transport, 3 runs (10 atoms): from 5 s (19 bands, 44 irreducible k-points) to 6 s (20 bands, 180 irreducible k-points) on 4 vCPUs (AMD EPYC), summing to 17 s.", "Together these used 62 vCPU-minutes."]}}